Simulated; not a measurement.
{"formula": "CaSn(OH)2Br2", "space_group": "P3m1", "property": "effective masses", "method": {"name": "r²SCAN without spin–orbit coupling or phonons, as the bare bands' conductivity masses, averaged over each edge's carriers at 300 K", "program": "Our DFT code and BoltzTraP2 26.3.1", "known_error": "In our tests against HSE06 with spin–orbit coupling, r²SCAN's mean masses were 8% off for the electrons of 12 semiconductors and 13% off for the holes of nine, which were mostly too light."}, "notes": ["A carrier's mass is the harmonic mean over directions.", "The distance to the next band is the least at one k-point, among the states within 0.1 eV of the edge.", "Spin–orbit coupling on its heavy atoms can change the masses markedly.", "Values are capped at 50 mₑ. A heavier mass is only rough, and the interpolation's noise can make it far too light.", "The remaining notes are on the crystal's structure and ground state.", "The gap in r²SCAN is typically 20 to 30% too narrow, by our tests."], "values": {"electron_mass_mₑ": 0.49, "electron_masses_by_direction_mₑ": {"in the ab plane": 0.47, "along c": 0.54}, "electron_density_of_states_mass_mₑ": 0.47, "effective_density_of_conduction_states_at_300_K_per_cm3": 8.1e+18, "conduction_bottom_at": "A", "distance_to_the_next_conduction_band_eV": 2.16, "hole_mass_mₑ": 1.8, "hole_masses_by_direction_mₑ": {"in the ab plane": 1.2, "along c": "over 50"}, "hole_density_of_states_mass_mₑ": 4.0, "effective_density_of_valence_states_at_300_K_per_cm3": 2e+20, "valence_top_at": "H", "distance_to_the_next_valence_band_eV": 1.8}, "structure": {"cell": {"a": 4.006, "c": 10.525}, "sites": [["Ca", "1a", 0, 0, 0], ["Sn", "1b", "1/3", "2/3", 0.4999], ["O", "1c", "2/3", "1/3", 0.0544], ["O", "1c", "2/3", "1/3", 0.5682], ["H", "1c", "2/3", "1/3", 0.1464], ["H", "1c", "2/3", "1/3", 0.6605], ["Br", "1a", 0, 0, 0.2985], ["Br", "1b", "1/3", "2/3", 0.8128]], "relaxed_in": "r²SCAN", "starting_structure": "a calculated one from the Open Quantum Materials Database"}, "ground_state": {"method": "r²SCAN", "program": "our DFT code", "energy_above_hull_meV_per_atom": 68, "magnetic_order": "none"}, "repeats": [{"of": "a calculation of effective masses", "report": ["Carrier masses, on the structure that our DFT code relaxed, by BoltzTraP2 on VASP's bands in r²SCAN without spin–orbit coupling, whose gap is 2.69 eV. They are averaged over the carriers in all of a band edge's valleys at 300 K, with one relaxation time.", "Electrons, whose edge lies at A: 0.47 mₑ in the ab plane and 0.54 along c, with a harmonic mean of 0.49. Their density-of-states mass, with all bands and valleys, is 0.47 mₑ. At the edge's own wavevector, the next band lies 2.39 eV higher. Among the states within 0.1 eV of the edge, that vertical distance falls to about 2.15 eV.", "Holes, whose edge lies at H: 1.21 mₑ in the ab plane and 100 along c, with a harmonic mean of 1.80. Their density-of-states mass, with all bands and valleys, is 3.93 mₑ. At the edge's own wavevector, the next band lies 1.97 eV lower. Among the states within 0.1 eV of the edge, that vertical distance falls to about 1.80 eV.", "A mass over 50 mₑ is only rough, and the interpolation's noise can make it far too light.", "Each run chooses its own uniform k-mesh, which here has 400 points, so part of any difference from another run may be the mesh's."], "run_times": {"this_calculation": ["BoltzTraP2, band interpolation and Boltzmann transport (8 atoms, 2 bands, 268 irreducible k-points): 5 s on 4 vCPUs (AMD EPYC)."]}}], "notes_on_the_results": {"notes": ["Holes, whose edge lies at H: 1.21 mₑ in the ab plane and 98 along c, with a harmonic mean of 1.81. Their density-of-states mass, with all bands and valleys, is 3.95 mₑ. At the edge's own wavevector, the next band lies 1.98 eV lower. Among the states within 0.1 eV of the edge, that vertical distance falls to about 1.80 eV."]}, "run_times": {"this_property": ["Our DFT code, r²SCAN single point with band energies, 3 runs (8 atoms, 72 k-points): from 14 s (bands at 50 k-points) to 18 s (bands at 141 k-points) on 4 vCPUs (Intel Xeon), summing to 46 s.", "Our DFT code, r²SCAN single point with band energies, 2 runs (8 atoms, 72 k-points, bands at 320 k-points): 6 to 8 s each on 16 vCPUs.", "BoltzTraP2, band interpolation and Boltzmann transport (8 atoms, 2 bands, 268 irreducible k-points): 4 s on 4 vCPUs (AMD EPYC).", "Together these used 7.1 vCPU-minutes."]}}